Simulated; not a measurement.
{"formula": "AlP", "space_group": "P4_2/mnm", "property": "spin–orbit splittings at the band edges", "method": {"name": "r²SCAN with spin–orbit coupling", "program": "dft", "known_error": "In our tests on 11 semiconductors with no atom heavier than tellurium, r²SCAN's split-off energies were typically 5% under the measured ones (in Carrier and Wei, arXiv:cond-mat/0403409), while its gaps are usually too narrow, and its spin splittings have had only one test against measurement (Sakano et al., arXiv:1205.3005)."}, "notes": ["The bands, and so the gap, were made self-consistent with spin–orbit coupling, with no atom moved.", "The crystal has an inversion, which with time reversal keeps every level twofold, so no band's spins are split.", "Coordinates of k are in the reciprocal axes of the conventional cell.", "The remaining notes are on the crystal's structure and ground state.", "The gap in r²SCAN is typically 20 to 30% too narrow, by our tests."], "values": {"r²SCAN_gap_without_the_coupling_eV": 2.16, "r²SCAN_gap_with_the_coupling_eV": 2.16, "valence_top_at": "near k = (0.07, 0.07, 0)", "conduction_bottom_at": "A", "valence_spin_splitting_meV": 0, "valence_spin_splitting_coefficient_α_eV_Å": 0, "conduction_spin_splitting_meV": 0, "conduction_spin_splitting_coefficient_α_eV_Å": 0}, "measured": ["Measured on AlP (zincblende, F-43m): band gap 2.4 eV (indirect).", "Measured on AlP (F-43m): band gap 2.45 eV (300 K).", "Measured on AlP (F-43m): band gap 2.45 eV (300 K, indirect)."], "structure": {"cell": {"a": 6.643, "c": 3.898}, "sites": [["Al", "4f", 0.1721, 0.1721, 0], ["P", "4g", 0.1872, 0.8128, 0]], "relaxed_in": "r²SCAN", "starting_structure": "a calculated one from the Alexandria database"}, "ground_state": {"method": "r²SCAN", "program": "dft", "energy_above_hull_meV_per_atom": 72, "magnetic_order": "none"}, "notes_on_the_results": {"notes": ["Without the coupling, neither edge is a threefold level that lies clear of the other bands, so no split-off energy is given.", "The remaining notes are on the crystal's structure and ground state.", "The crystal lies 72 meV per atom above another structure of this formula, a measured one (COD 9008831) in space group F-43m."]}, "run_times": {"this_property": ["r²SCAN+SOC single point with band energies (8 atoms, 48 k-points, with a search for the band edges over many further k-points): 9 s on 16 vCPUs (AMD EPYC)."]}}